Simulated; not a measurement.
{"formula": "YRhO3", "space_group": "Cmcm", "property": "band gap under pressure", "method": {"name": "r²SCAN, from cells of slightly less and more volume with the shape and atoms relaxed, at 0 K", "program": "dft", "known_error": "In our tests of r²SCAN on nine mostly stiff crystals without moments, the gap's dE/d ln V was on average 1.0 eV from the measured one and its dE/dP 7 meV per GPa, though a soft crystal's error per GPa can be many times that."}, "notes": ["The remaining notes are on the crystal's structure and ground state.", "In our tests on compounds of Rh, Ir, Pd, Pt or Au with oxygen or a halogen, the gap in r²SCAN was typically 30 to 50% narrower than HSE06's, which may itself be too wide."], "caution": "The crystal's structure or ground state is in some doubt; see the notes after the results.", "structure": {"cell": {"a": 3.191, "b": 9.586, "c": 7.288}, "sites": [["Y", "4c", 0, 0.247, 0.25], ["Rh", "4a", 0, 0, 0], ["O", "4c", 0, 0.909, 0.25], ["O", "8f", 0, 0.3648, 0.5507]], "relaxed_in": "r²SCAN", "starting_structure": "a calculated one from the Alexandria database"}, "values": {"gap_slope_with_pressure_meV_per_GPa": 6.6, "gap_slope_with_log_volume_eV": -1.42, "least_direct_gap_slope_with_log_volume_eV": -1.42, "hydrostatic_bulk_modulus_GPa": 215}, "ground_state": {"method": "r²SCAN", "program": "dft", "energy_above_hull_meV_per_atom": 30, "band_gap_eV": 1.36, "magnetic_order": "none"}, "notes_on_the_results": {"notes": ["With 2% less and more volume (steps of 0.02 in ln V), and the shape and atoms relaxed, the pressure changes by +4.49 and −4.09 GPa, which is a bulk modulus of 215 GPa. Each 1% of volume changes a by 0.30%, b by 0.42% and c by 0.28%.", "The r²SCAN gap changes by +29 meV when squeezed and by −28 meV when stretched, so dE/d ln V is −1.42 eV and dE/dP is 6.6 meV per GPa.", "The least direct gap changes by +29 meV when squeezed and by −27 meV when stretched, so its dE/d ln V is −1.42 eV and its dE/dP is 6.6 meV per GPa.", "The remaining notes are on the crystal's structure and ground state.", "The crystal lies 30 meV per atom above another structure of this formula, one from the Materials Project in space group Pnma."]}, "run_times": {"this_property": ["r²SCAN relaxation in a fixed cell, 6 runs (10 atoms, 324 k-points): from 7 s to 13 s (both of those: 2 steps) on 16 vCPUs (AMD EPYC), summing to 60 s.", "r²SCAN single point with band energies, 3 runs (10 atoms, 96 k-points, bands at 67 k-points): 10 to 11 s each on 4 vCPUs (Intel Xeon), summing to 31 s.", "Together these used 18 vCPU-minutes."]}}